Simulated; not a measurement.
{"series": "Scattering at AuAl(010), under a thin layer or a sheet", "what_changes": "the layer", "about": "These values are gathered from the members' own records, and the series may have further members that aren't given here. A pair of members is compared in the methods that have both. The methods disagree on it if two put it in opposite orders, each by more than any stated margin, and it's otherwise too close to tell if one is within that margin. Signs are counted likewise. A percentage is null where the mean size is within the margin. Agreement between methods doesn't show that they're right.", "quantities": [{"quantity": "drift_lost", "methods_and_checks": ["Plane-wave PAW DFT in the DFT code gave the probabilities with which the face reflects each Bloch state at the Fermi level of a half-infinite crystal into each other one. Boltzmann's equation then gave what that costs a current along the face, with the crystal's own band velocities and one mean free path for all states. Nothing is fitted. Structures were relaxed in r²SCAN (with rVV10 under a sheet), in cells about 1 nm wide, but for steps and ordered layers. A learned potential first relaxed any defects and roughness, and annealed or melted any cover that was laid at random, which may have ordered. All methods share those structures. Faces and their endings were chosen by their geometry, and not by their energies. drift_lost is 0 for a face that keeps every electron's velocity along it, and 1 for a diffuse one, and it passes 1 where electrons are turned back. One minus it is the specularity that gives a thick film the same resistivity under Fuchs' boundary condition on this crystal's own Fermi surface. That isn't the one that the free-electron formula would fit, nor the share that keeps its wavevector. The added resistivity times the thickness is for one such face on a film that is much thicker than the mean free path, and doesn't depend on that path. Both are means over the current's directions in the face, unless one is named. A point defect's cross-section is the rise in drift_lost over the flat bare face's, times the area for each defect. The atoms are frozen. Left out are roughness on scales beyond the cell, any conduction by surface states or by a covering layer itself, collisions while an electron lingers at the face, and a thin film's own quantised bands. This method missed its lab check. The main method differed from 14 measured rises in resistivity of thin single-crystal films, of 6 elemental metals, by a factor of 1.8 on average (all too low), with a guessed roughness or cover and the other face diffuse. In the one magnet it was over fourfold too low. It differed from 12 measured effects of covering or roughening a face by a factor of 2.0 on average, and on differences between one metal's covers did hardly better than predicting none. Nearly all of those measurements are from one laboratory. No compound has a firm check. Earlier calculations of scattering at faces missed too. For adsorbates in eight small cells, a cutoff of 570 eV, a thicker slab and a denser self-consistent mesh each moved drift_lost by at most 1.5%, four times the summed k-points by at most 3% (but one bare face's by 7%), and a deeper and finer relaxation by at most 6%. Cells 1.5 times as wide moved it by at most 3% for four rough faces and by +13% for an oxidised one, and raised four lone adsorbates' cross-sections by 0 to 23%. A smearing of 0.2 eV can itself change a face's reflections. Quantum wave packets, in tight-binding models fitted to DFT, were run on wide unrelaxed films 4 to 10 nm thick, with a lifetime of 15 fs. Their rise over the bulk's resistivity was the following multiple of this model's for the same finite film: 1.07 to 1.4 for rough Cu(111) and Cu(100), 1.4 to 1.6 for rough Rh(111), 1.6 to 2.4 for rough Mo(100), 0.8 to 0.9 for flat Cu(111), 1.2 to 1.3 for flat Rh(111), and 1.6 to 1.9 for flat Mo(100). On flat Cu(100) they gave a rise of 2 to 4%, where this model gives under 0.5%."], "members": [{"member": "flat and bare", "r²SCAN": 0.233, "PBEsol": 0.223, "LAK": 0.234, "PBEsol+SOC": 0.223}, {"member": "a thin quenched layer of Al2O3", "note": "Its own record has a doubt.", "r²SCAN": 0.698, "PBEsol": 0.712, "LAK": 0.714, "PBEsol+SOC": 0.691}, {"member": "a thin quenched layer of SiO2"}, {"member": "a thin quenched layer of TiN", "note": "So thin a layer of TiN can crystallise as it cools, and its scattering then hangs on how its count of atoms fits the cell. Here each sample formed planes, of 1+35+34 or 30+1+39 atoms. Sample 1 of the layer is at least partly crystalline: in its most ordered slice of 16 heavy atoms, the strongest Bragg peak off the normal is 0.99 of the way from that of random places to a lattice's. Sample 2 of the layer is at least partly crystalline: in its most ordered slice of 16 heavy atoms, the strongest Bragg peak off the normal is 0.99 of the way from that of random places to a lattice's. Its own record has a further doubt.", "r²SCAN": 0.67, "PBEsol": 0.683, "LAK": 0.684, "PBEsol+SOC": 0.665}]}]}